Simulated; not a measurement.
{"formula": "K2MgH4", "space_group": "I4/mmm", "property": "point defect", "of": {"defect": "interstitial Mg"}, "method": {"name": "HSE06 supercell at one k-point, with the atoms held where r²SCAN left them after a search in PBEsol, and corrected for its size", "program": "VASP 6.6.1, with our DFT code for the band gap and the permittivities, and pydefect 0.10.1 for the correction"}, "notes": ["Charges from +2 to 0 were calculated, in a supercell of 63 atoms whose images lie 10.9 Å apart. There, at one mean-value k-point, away from Γ, VASP relaxed seven defect structures with PBEsol, and then, with r²SCAN, the best at each charge that the defect held. A relaxation stops, often at its first step in the second functional, once it is predicted to gain under 4 meV more in the first or 8 meV in the second, and that gain is counted. One that runs out of steps may have up to 50 meV left. The size correction (after Kumagai and Oba) uses a static permittivity of 6.4 to 7.6 by axis.", "The remaining notes are on the crystal's structure and ground state.", "The gap in r²SCAN is typically 20 to 30% too narrow, by our tests."], "caution": "Some of these results are doubtful; see the notes after them.", "values": {"host_band_gap_eV": 4.51, "stable_charges": [2, 1, 0], "further_charges_may_be_stable": true, "transition_levels": [{"charges": "+2/+1", "above_valence_band_eV": 2.97, "below_conduction_band_eV": 1.54}, {"charges": "+1/0", "above_valence_band_eV": 3.14, "below_conduction_band_eV": 1.37}]}, "structure": {"cell": {"a": 4.009, "c": 13.529}, "sites": [["K", "4e", 0, 0, 0.3558], ["Mg", "2a", 0, 0, 0], ["H", "4c", 0, 0.5, 0], ["H", "4e", 0, 0, 0.1479]], "relaxed_in": "r²SCAN", "starting_structure": "a measured one, of the deuterated compound, from the Crystallography Open Database"}, "ground_state": {"method": "r²SCAN", "program": "our DFT code", "energy_above_hull_meV_per_atom": 0, "magnetic_order": "none"}, "notes_on_the_results": {"notes": ["VASP then ran HSE06 on three of the defect's structures and on the perfect cell, with the atoms held. Those are the states that were stable in r²SCAN or might become so, and the hybrid hasn't tested any other charge. The valence-band top is the perfect cell's highest level, moved by r²SCAN's step from its k-point to the true top, and the gap of 4.5 eV is HSE06's by our DFT code.", "As the Fermi level rises through the gap, the defect's charge goes from +2 to +1, then 0. (+2/+1) lies 2.97 eV above the valence-band top and 1.54 eV below the conduction-band bottom. (+1/0) lies 3.14 eV above the valence-band top and 1.37 eV below the conduction-band bottom. No negative state was found to be stable in the gap.", "Counting from the valence-band top, the study from r²SCAN's energies, in the same gap, has (+2/+1) at 2.86 eV; (+1/0) at 3.23 eV.", "At a charge of +2, it has 4 H at 1.87 Å. At a charge of +1, with one unpaired electron and 71% of the atoms' spin on one K and one Mg, it has 4 H at 1.91 to 2.29 Å, and one K atom has moved 2.0 Å away from it. At a charge of 0, it has 2 H at 1.98 to 2.11 Å, and one K atom has moved 2.0 Å away from it.", "No run was made at a negative charge, since the search stops where PBEsol shows no level of the defect's own for more electrons, so such a state isn't ruled out.", "Only its likeliest places were calculated, so a lower one may have been missed. At a charge of +1 and 0 it has pushed one K so far that it may have taken that atom's site, and left that atom as the interstitial. The two may then cost less apart. Only the nearest neighbours are listed, so longer bonds may be left out.", "The charge +1 is stable by only 0.08 eV, which is within this method's error, so it may not be stable at all. HSE06 often makes so wide a gap too narrow, by a few tenths of an eV or, in the widest, by over 2 eV, so levels may lie further from one edge or both than is given, and one just inside the true gap may be missed."], "on_the_method": {"known_error": "This sort of defect wasn't checked systematically, but donors' levels deeper than 0.1 eV were 0.3 eV from measured ones on average, and anion vacancies' 0.5 eV."}}, "run_times": {"this_property": ["Our DFT code, r²SCAN single point (7 atoms, 100 k-points): 4 s on 4 vCPUs (AMD EPYC).", "Our DFT code, HSE06 single point with band energies (7 atoms, 75 k-points, bands at 5 k-points): 17 s on 16 vCPUs (AMD EPYC).", "Our DFT code, r²SCAN single point with band energies (7 atoms, 147 k-points, bands at 4 k-points): 4 s on 4 vCPUs (AMD EPYC).", "Our DFT code, r²SCAN DFPT Γ-point phonons, permittivity and Born charges with their ground state (7 atoms, 100 k-points, further k-points of its own for the field's response): 17 s on 4 vCPUs (AMD EPYC).", "pydefect, finite-size charge corrections, 9 runs: 2 to 3 s each on 4 vCPUs (AMD EPYC), summing to 21 s.", "Its runs, timed or not, include those on the perfect crystal, and the semilocal search for the defect's structures."]}}